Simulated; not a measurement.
{"formula": "AgCuGa2Te2Se2", "space_group": "C2", "property": "Seebeck coefficient against doping and temperature", "of": {"carriers": "holes"}, "method": {"name": "Boltzmann equation at a constant relaxation time, on HSE06's bands with spin–orbit coupling, as our own script fitted them to its levels and r²SCAN's", "program": "The DFT code and BoltzTraP2 26.3.1", "known_error": "In our tests on 16 doped crystals with gaps under 1 eV in r²SCAN, it missed 66 measured coefficients by 20 μV/K in the median, and nine in ten by under 70."}, "notes": ["BoltzTraP2 interpolated the bands from 320 k-points that symmetry leaves distinct, and misses further points near the edges by about 1 meV.", "Each mass is that of one parabolic band with as many holes and the same conductivity or Seebeck coefficient.", "The values without an axis are for grains of all orientations side by side. In so low a symmetry the axes are the conductivity's principal ones, which are found anew at each doping and temperature.", "While one sign of carrier conducts, the coefficient depends on how the relaxation time changes with energy, and not on its length. The second set of values has scattering in proportion to the density of states, which in doped crystals missed measurements by more, nearly always falling short, and sometimes had the wrong sign.", "Doping only moves the Fermi level in the static crystal's bands, which is crude at 10²¹ per cm³. Phonon drag and polarons are left out, and whether the crystal can be so doped or so heated isn't calculated.", "The remaining notes are on the crystal's structure and ground state.", "r²SCAN+rVV10 puts Cu's and Ag's filled d levels too high, so such a compound's gap is typically 0.6 to 1.1 eV too narrow, and can close.", "With spin–orbit coupling a gap in r²SCAN+rVV10 is usually too narrow, so it needn't be nearer the real one than the gap without."], "caution": "Some of these results are doubtful; see the notes after them.", "values": {"net_doping_per_cm3": [1e+18, 1e+19, 1e+20, 1e+21], "seebeck_coefficient_microvolt_per_K": {"300 K": [400, 222, 102, 46], "600 K": [547, 354, 189, 90], "900 K": [632, 440, 258, 124]}, "seebeck_coefficient_with_scattering_by_density_of_states_microvolt_per_K": {"300 K": [293, 121, 39, 3], "600 K": [427, 236, 90, 17], "900 K": [458, 314, 142, 35]}, "seebeck_coefficient_by_axis_microvolt_per_K": {"best conducting": {"300 K": [381, 202, 91, 55], "600 K": [529, 337, 181, 102], "900 K": [628, 436, 259, 134]}, "second": {"300 K": [419, 241, 107, 40], "600 K": [558, 364, 191, 75], "900 K": [631, 438, 252, 106]}, "third": {"300 K": [436, 255, 115, 41], "600 K": [570, 375, 198, 85], "900 K": [642, 451, 264, 124]}}, "conductivity_over_relaxation_time_1e18_per_ohm_m_s": {"300 K": [0.063, 0.57, 4.5, 34], "600 K": [0.047, 0.46, 4.1, 33], "900 K": [0.04, 0.4, 3.8, 31]}, "conductivity_over_relaxation_time_by_axis_1e18_per_ohm_m_s": {"best conducting": {"300 K": [0.11, 0.94, 6.0, 45], "600 K": [0.068, 0.66, 5.5, 45], "900 K": [0.055, 0.55, 5.1, 43]}, "second": {"300 K": [0.049, 0.47, 4.3, 32], "600 K": [0.042, 0.42, 3.9, 30], "900 K": [0.037, 0.37, 3.5, 27]}, "third": {"300 K": [0.032, 0.31, 3.2, 25], "600 K": [0.03, 0.3, 3.0, 24], "900 K": [0.028, 0.28, 2.7, 23]}}, "undoped_seebeck_coefficient_microvolt_per_K": {"600 K": -590, "900 K": -398}, "undoped_seebeck_coefficient_with_scattering_by_density_of_states_microvolt_per_K": {"600 K": -895, "900 K": -600}, "undoped_seebeck_coefficient_by_axis_microvolt_per_K": {"best conducting": {"600 K": -482, "900 K": -336}, "second": {"600 K": -630, "900 K": -422}, "third": {"600 K": -679, "900 K": -448}}, "undoped_conductivity_over_relaxation_time_1e18_per_ohm_m_s": {"600 K": 8.3e-05, "900 K": 0.0052}, "undoped_conductivity_over_relaxation_time_by_axis_1e18_per_ohm_m_s": {"best conducting": {"600 K": 9.2e-05, "900 K": 0.0057}, "second": {"600 K": 8.3e-05, "900 K": 0.0052}, "third": {"600 K": 7.4e-05, "900 K": 0.0047}}, "undoped_carriers_of_each_sign_per_cm3": {"600 K": 320000000000000.0, "900 K": 2.3e+16}, "fermi_level_below_the_valence_band_top_eV": {"300 K": [-0.05, 0.02, 0.12, 0.35], "600 K": [-0.18, -0.06, 0.09, 0.33], "900 K": [-0.34, -0.16, 0.03, 0.3]}, "conductivity_mass_in_electron_masses": {"300 K": [0.45, 0.49, 0.63, 0.83], "600 K": [0.6, 0.61, 0.68, 0.85], "900 K": [0.7, 0.71, 0.75, 0.91]}, "seebeck_mass_in_electron_masses": {"300 K": [0.48, 0.54, 0.79, 1.6], "600 K": [0.76, 0.78, 0.94, 1.6], "900 K": [1.0, 1.0, 1.1, 1.6]}, "highest_power_factor_over_relaxation_time_1e10_W_per_m_K2_s": {"300 K": 7.4, "600 K": 27, "900 K": 47}, "doping_at_that_power_factor_per_cm3": {"300 K": 1e+21, "600 K": 1e+21, "900 K": 1e+21}, "seebeck_coefficient_at_that_power_factor_microvolt_per_K": {"300 K": 46, "600 K": 90, "900 K": 124}, "with_a_coefficient_of_at_least_100_microvolt_per_K": {"highest_power_factor_over_relaxation_time_1e10_W_per_m_K2_s": {"300 K": 4.7, "600 K": 25}, "doping_at_that_power_factor_per_cm3": {"300 K": 1e+20, "600 K": 7e+20}, "seebeck_coefficient_at_that_power_factor_microvolt_per_K": {"300 K": 101, "600 K": 100}}, "gap_of_these_bands_eV": 1.07}, "structure": {"cell": {"a": 8.38, "b": 11.56, "c": 5.911, "beta": 134.21}, "sites": [["Ag", "2a", 0, 0, 0], ["Cu", "2b", 0, 0.7792, 0.5], ["Ga", "2a", 0, 0.5096, 0], ["Ga", "2b", 0, 0.2717, 0.5], ["Te", "4c", 0.2378, 0.6477, 0.9853], ["Se", "4c", 0.2315, 0.3855, 0.466]], "relaxed_in": "r²SCAN+rVV10", "starting_structure": "a calculated one from the Materials Project"}, "ground_state": {"method": "r²SCAN+rVV10", "program": "dft", "energy_above_hull_meV_per_atom": 34, "magnetic_order": "none"}, "notes_on_the_results": {"notes": ["The bands are r²SCAN's, corrected by a fit to HSE06's own levels at 39 k-points. Near the edges the fit misses a point that is left out of it by about 7 meV, on average.", "The bands have a gap of 1.07 eV, against a gap of 0.50 eV in r²SCAN with spin–orbit coupling.", "Within 0.3 eV of their top, the valence bands have maxima at Γ (one valley) and at Γ (one valley, 0.10 eV lower).", "The undoped values hang on the gap, and the coefficient above all on the assumption that electrons and holes have the same relaxation time. At 600 and 900 K they hold only for a perfect crystal, since a real one's defects can outnumber so few carriers. At 600 K the coefficient can be tens of μV/K off, since the sums count no state over 18 kT from the Fermi level. At 300 K the gap is too wide for the sums to give them.", "The highest power factor is sought among the dopings of 10¹⁷ to 10²¹ per cm³ that give the coefficient the carriers' own sign, and leave the Fermi level within 0.5 eV of the gap. At 300, 600 and 900 K it is still rising at one of those limits. At 300 and 600 K its coefficient is under 100 μV/K in size, so the carriers' own conduction of heat would leave a poor thermoelectric."]}, "run_times": {"this_property": ["r²SCAN single point, 2 runs (8 atoms): 11 s (48 k-points) and 45 s (200 k-points) on 4 vCPUs (Intel Xeon).", "r²SCAN single point with band energies, 2 runs (8 atoms, 120 k-points): 23 s (bands at 5 k-points) and 39 s (bands at 180 k-points) on 4 vCPUs.", "r²SCAN+SOC single point with band energies, 7 runs (8 atoms, 96 k-points): from 21 s (bands at 8 k-points) to 66 s (bands at 100 k-points) on 16 vCPUs (AMD EPYC), summing to 4.8 min.", "Gaussian-process model of a hybrid's correction to the bands, 3 runs: 1 to 2 s each on 4 vCPUs (AMD EPYC), summing to 5 s.", "HSE06+SOC single point with band energies, 2 runs (8 atoms, 16 k-points, light settings): 3.0 min (bands at 13 k-points) and 3.7 min (bands at 18 k-points) on 16 vCPUs (AMD EPYC).", "BoltzTraP2, band interpolation and Boltzmann transport (8 atoms, 10 bands, 320 irreducible k-points): 16 s on 4 vCPUs (AMD EPYC).", "BoltzTraP2, band interpolation and search for valleys (8 atoms, 10 bands, 320 irreducible k-points): 14 s on 4 vCPUs (AMD EPYC).", "Together these used 3.2 vCPU-hours."]}}